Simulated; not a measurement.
{"formula": "Pd12InGa3", "space_group": "P4/mmm", "property": "plasma frequency and Fermi velocity", "method": {"name": "r²SCAN", "program": "The DFT code and BoltzTraP2 26.3.1", "known_error": "In our tests on 28 metals, its plasma frequencies missed the measured ones by 13% in the median and were mostly too high, most of all in the magnets Fe and FeSn, at 1.7 and 2.6 times the measured."}, "caution": "Some of these results are doubtful; see the notes after them.", "values": {"plasma_frequency_eV": null, "rms_fermi_velocity_1e5_m_per_s": null, "resistivity_times_mean_free_path_1e-16_ohm_m2": null}, "structure": {"cell": {"a": 3.93, "c": 15.531}, "sites": [["Pd", "1a", 0, 0, 0], ["Pd", "1b", 0, 0, 0.5], ["Pd", "2g", 0, 0, 0.2551], ["Pd", "4i", 0, 0.5, 0.1327], ["Pd", "4i", 0, 0.5, 0.3775], ["In", "1c", 0.5, 0.5, 0], ["Ga", "1d", 0.5, 0.5, 0.5], ["Ga", "2h", 0.5, 0.5, 0.2547]], "relaxed_in": "r²SCAN", "starting_structure": "a calculated one from the Alexandria database"}, "ground_state": {"method": "r²SCAN", "program": "dft", "energy_above_hull_meV_per_atom": 56, "magnetic_order": "none"}, "notes_on_the_results": {"notes": ["The sums over the Fermi surface are at 300 K, without spin–orbit coupling. The plasma frequency is Drude's, unscreened. All electrons are taken to have one mean free path λ, which isn't calculated. Correlations that make electrons heavier are left out. The figures below failed a check, so they are only a guide, and aren't given as values.", "The plasma frequency is 4.69 eV in the ab plane and 3.98 along c, with a root mean square of 4.47. The root-mean-square velocity is 3.90 × 10⁵ m/s. On their own k-mesh, these sums have 0.75 states per eV and atom at the Fermi level.", "The resistivity times λ is 10.3 × 10⁻¹⁶ Ω m² in the ab plane and 14.8 along c, with a harmonic mean of 11.4.", "These figures fail our check of the slopes at some points, where the interpolated ones are about 7% too shallow."]}, "run_times": {"this_property": ["r²SCAN single point with band energies, 36 runs (16 atoms, 196 k-points): from 17 s (bands at 98 k-points) to 87 s (bands at 623 k-points) on 16 vCPUs, summing to 30 min.", "BoltzTraP2, band interpolation and Boltzmann transport, 5 runs (16 atoms): from 4 s (14 bands, 44 irreducible k-points) to 28 s (14 bands, 1,467 irreducible k-points) on 4 vCPUs (AMD EPYC), summing to 52 s.", "BoltzTraP2, band interpolation and Boltzmann transport, 2 runs (16 atoms, 14 bands): 71 s (3,876 irreducible k-points) and 8.9 min (10,584 irreducible k-points) on 32 vCPUs (AMD EPYC).", "Together these used 13 vCPU-hours."]}}